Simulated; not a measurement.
{"formula": "Na2SrOsO6", "space_group": "P2_1/c", "property": "relaxed structure and formation energy", "method": {"name": "r²SCAN", "program": "dft", "known_error": "On oxides and halides in our tests, it missed measured formation enthalpies by 0.07 eV per atom and volumes by 1% on average. Its competing phases and elements may have used any of our builds. Put on one zero, their energies agreed within 0.13 meV per atom in nine of ten, but about one magnetic run in fifty ended in another state."}, "notes": ["A learned potential took the relaxation's first steps, and DFT finished it. No distortion of lower symmetry was looked for, except any that an order of spins or orbitals brings, so the crystal may be unstable against one.", "The values with spin–orbit coupling rest on a further run, with no atom moved. All the others leave it out.", "The hull is built from a list of measured and predicted phases of these elements, in the same method. Most of those were relaxed by a learned potential and then loosely by DFT, which in a few left the potential's cell as it was.", "In our tests the cohesive energies of 22 transition metals missed by 0.4 eV per atom on average, and a compound carries its elements' errors in proportion.", "A label such as O1 counts that element's sites, in the structure's order.", "The formation energy is relative to bcc Na, fcc Sr (ferromagnetic in r²SCAN, unlike the real metal; the moments lower that metal by about 8 meV per Sr atom), hcp Os and O₂ molecules.", "Our list of phases has no other structure of this formula, so none was compared.", "The gap in r²SCAN is typically 20 to 30% too narrow, by our tests."], "structure": {"cell": {"a": 5.593, "b": 5.93, "c": 9.835, "beta": 124.3}, "sites": [["Na", "4e", 0.2264, 0.0468, 0.7343], ["Sr", "2a", 0, 0, 0], ["Os", "2d", 0.5, 0, 0.5], ["O", "4e", 0.1834, 0.1567, 0.4608], ["O", "4e", 0.2765, 0.7407, 0.42], ["O", "4e", 0.3994, 0.0712, 0.2904]], "relaxed_in": "r²SCAN", "before_relaxation": {"source": "a calculated one from the Alexandria database", "space_group": "P2_1/c", "cell": {"a": 5.703, "b": 5.984, "c": 10.025, "beta": 124.53}, "sites": [["Na", "4e", 0.2301, 0.0444, 0.7369], ["Sr", "2a", 0, 0, 0], ["Os", "2d", 0.5, 0, 0.5], ["O", "4e", 0.1841, 0.1588, 0.4592], ["O", "4e", 0.279, 0.7379, 0.4252], ["O", "4e", 0.3949, 0.0641, 0.2889]]}}, "values": {"formation_energy_eV_per_atom": -1.766, "energy_above_hull_meV_per_atom": 24, "cohesive_energy_eV_per_atom": 4.68, "band_gap_eV": 1.26, "gap_is_direct": false, "least_direct_gap_eV": 1.45, "density_g_per_cm3": 5.17, "volume_Å3_per_atom": 13.47, "magnetic_order": "none", "formation_energy_with_spin_orbit_eV_per_atom": -1.765, "band_gap_with_spin_orbit_eV": 1.18, "least_direct_gap_with_spin_orbit_eV": 1.37, "dimensions_of_bonding": 3, "is_polar": false, "nearest_neighbours_Å": {"Os–O": 1.84, "Na–O": 2.33, "Sr–O": 2.41}, "neighbours": {"Na": "8 O at 2.33 to 3.16 Å [1 more O at 3.44 Å]", "Sr": "6 O (2 at 2.41, 2 at 2.48 and 2 at 2.53 Å) [SrO₆ octahedron, angles 81 to 99°]", "Os": "6 O (2 at 1.84 and 4 at 1.85 Å) [OsO₆ octahedron]", "O1": "1 Os at 1.84 Å, 3 Na (1 at 2.33, 1 at 2.64 and 1 at 2.95 Å) and 1 Sr at 2.41 Å", "O2": "1 Os at 1.85 Å, 3 Na (1 at 2.40, 1 at 2.64 and 1 at 3.16 Å) and 1 Sr at 2.53 Å", "O3": "1 Os at 1.85 Å, 2 Na at 2.35 and 2.40 Å and 1 Sr at 2.48 Å"}, "shortest_distances_of_other_pairs_Å": {"Na–Sr": 3.29, "Na–Os": 3.37, "Na–Na": 3.85}, "lowest_mixture_of_other_formulas": [{"formula": "NaSr2OsO6", "space_group": "P2_1/c", "share_of_atoms": 0.5, "formation_energy_eV_per_atom": -2.179, "structure_is_from": "OQMD"}, {"formula": "Na3OsO5", "space_group": "P3_121", "share_of_atoms": 0.45, "formation_energy_eV_per_atom": -1.554, "structure_is_from": "the Materials Project"}, {"formula": "O2", "space_group": "C2/m", "share_of_atoms": 0.05, "formation_energy_eV_per_atom": -0.028, "structure_is_from": "the Materials Project"}], "energy_above_that_mixture_meV_per_atom": 24}, "notes_on_the_results": {"notes": ["Through its 8 O, Na shares faces with 1 Sr and 1 Os, edges with 4 Na, 2 Sr and 2 Os, and corners with 6 Na, 1 Sr and 1 Os. Through its 6 O, Sr shares faces with 2 Na, edges with 4 Na, and corners with 2 Na and 6 Os. Through its 6 O, Os shares faces with 2 Na, edges with 4 Na, and corners with 2 Na and 6 Sr.", "No moments survive from a start with parallel spins.", "The band gap is indirect, from the zone-boundary point k = (0.5, 0, 0) to Γ. The least direct gap lies at Γ. Here k is in the reciprocal axes of the conventional cell."]}, "run_times": {"relaxation_and_ground_state": ["The learned potential PET-MAD, first guess at the structure, which DFT may not use (20 atoms): 10 s on 4 vCPUs (Intel Xeon).", "r²SCAN single point, 2 runs (20 atoms): 5 s (24 k-points) and 29 s (36 k-points, spin-polarised) on 4 vCPUs (AMD EPYC).", "r²SCAN single point (20 atoms, 150 k-points): 14 s on 16 vCPUs (Intel Xeon).", "r²SCAN relaxation (20 atoms, 36 k-points, 6 steps): 4 s on 16 vCPUs (AMD EPYC).", "r²SCAN single point with band energies, 2 runs (20 atoms, 36 k-points): 7 s (bands at 36 k-points) and 8 s (bands at 97 k-points) on 16 vCPUs (AMD EPYC).", "r²SCAN single point with band energies (20 atoms, 36 k-points, bands at 10 k-points): 7 s on 4 vCPUs (AMD EPYC).", "r²SCAN+SOC single point with band energies (20 atoms, 24 k-points, bands at 12 k-points): 7 s on 16 vCPUs (AMD EPYC).", "Together these used 14 vCPU-minutes."]}}